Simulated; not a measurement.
{"formula": "YAuSb", "space_group": "P6_3/mmc", "property": "orbital make-up of the electronic states", "method": {"name": "r²SCAN, with Löwdin's projections of the states", "program": "our DFT code", "known_error": "In our tests on 61 crystals, our DFT code and VASP agreed within 0.05 eV on a centre and 1 point on a share nine times in ten, but another choice of orbitals often changes a share by 10 to 60% of itself, and typically moves a centre by 0.1 eV, or by 0.3 for an early metal's d and 0.7 for a metal's p."}, "notes": ["Our DFT code projects the states on free atoms' orbitals, made orthogonal by Löwdin's method, and our own script averages over energy, so counts and shares are approximate.", "A shell's centre is the mean energy of the middle 80% of its filled states, over all its element's atoms, and its marks are the means around their 10% and 90% points. Its count includes its share of the bonds, so a formally empty shell has one too.", "Energies are from the Fermi level, and states are counted down to −12 eV, or −17 for Y 4d, Sb 5s and Sb 5p. A shell may have gaps between its marks, so its centre is a mean and needn't be a level. Weight in a distant band can pull a mark far out, and the centre too.", "Densities of states are of both spins, and are converged to about 5%, except beside narrow peaks and in dips. Those at the Fermi level are averaged over about 0.1 eV, so beside a steep edge they take in its tail.", "The rest of the states lies in shells that aren't named, such as most elements' outer s, or in no orbital, as between the atoms. Most metals' empty p shells aren't projected on, so their neighbours' counts and shares take in part of that weight.", "The d shell of Y is wide enough to take in part of the neighbours' states, so its weight in the filled states and at the Fermi level can be too high.", "These states are calculated without spin–orbit coupling, which would split Au 5d and Sb 5p."], "caution": "The crystal's structure or ground state is in some doubt; see the notes after the results.", "values": {"filled_shells": {"Y 4d": {"electrons_per_atom": 2.1, "centre_eV": -3.41, "lower_mark_eV": -8.1, "upper_mark_eV": -1.1}, "Au 5d": {"electrons_per_atom": 9.6, "centre_eV": -5.79, "lower_mark_eV": -6.6, "upper_mark_eV": -4.1}, "Sb 5s": {"electrons_per_atom": 1.6, "centre_eV": -10.57, "lower_mark_eV": -11.4, "upper_mark_eV": -6.0}, "Sb 5p": {"electrons_per_atom": 3.9, "centre_eV": -3.76, "lower_mark_eV": -6.7, "upper_mark_eV": -1.7}}, "states_at_the_fermi_level_per_eV_per_atom": 0.039, "mean_states_per_eV_per_atom_in_ranges_from_the_fermi_level": {"−1.5 to 0 eV": 0.19, "−0.3 to 0 eV": 0.028, "0 to 0.3 eV": 0.17, "0 to 1.5 eV": 0.62}, "shares_at_the_fermi_level_percent": {"Y 4d": 60, "Sb 5p": 12, "Sb 5s": 6, "Au 5d": 5, "the rest": 17}, "states_at_the_fermi_level_per_eV_per_atom_of_its_element": {"Y 4d": 0.07, "Au 5d": 0.005, "Sb 5s": 0.008, "Sb 5p": 0.014}}, "structure": {"cell": {"a": 4.529, "c": 16.618}, "sites": [["Y", "2a", 0, 0, 0], ["Y", "2b", 0, 0, 0.25], ["Au", "4f", "1/3", "2/3", 0.1644], ["Sb", "4f", "1/3", "2/3", 0.6067]], "relaxed_in": "r²SCAN", "starting_structure": "a calculated one, made by putting other elements into a structure from the Materials Project or the Crystallography Open Database and relaxing it with the learned potential PET-OMat"}, "ground_state": {"method": "r²SCAN", "program": "our DFT code", "energy_above_hull_meV_per_atom": 12, "magnetic_order": "none"}, "notes_on_the_results": {"notes": ["Within 1.5 eV of the Fermi level the density of states, per eV and atom and averaged over about 0.1 eV, is highest (1.02) at the upper end of that range. Within 1.5 eV of the Fermi level it is lowest (0.023) at −0.05 eV.", "The remaining notes are on the crystal's structure and ground state.", "The ground state's bands, in r²SCAN, touch or overlap only slightly, and that functional can close a real gap."]}, "run_times": {"this_property": ["Our DFT code, r²SCAN single point with density of states (12 atoms, 243 k-points, 1,156-point k-mesh for the density of states): 19 s on 16 vCPUs (AMD EPYC)."]}}